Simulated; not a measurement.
{"material": "ScPd₃ on 3C-SiC(110)", "family": "contacts to silicon carbide", "design": {"semiconductor": "3C-SiC", "face": "(110)", "contact": "ScPd3"}, "name": "ScPd₃ on 3C-SiC(110)", "semiconductor": "3C-SiC", "semiconductor_face": "(110)", "contact": "ScPd3", "contact_structure": "relaxed from COD 1523568", "contact_space_group": "Pm-3m", "spin": "none, so any magnetic order is left out", "terminating_element": null, "segregated_element": null, "method": "Periodic cells of alternating semiconductor and contact, each with two interfaces and its own orientation of the contact, which takes the strain. The learned potential PET-MAD chose each cell's endings and arrangement. Our DFT code then relaxed all but the semiconductor's middle in r²SCAN (PAW, 480 eV). A barrier joins r²SCAN's Fermi level to the bulk's HSE06 band edges through the electrostatic potential in that middle, with spin–orbit coupling in the valence edge. It and the interface energy are means of the cell's two interfaces. The interface energy is against the bulk semiconductor and the strained contact, whose strain energy is the learned potential's, at the chemical potentials given, which are in the middle of any range that is left free, and against the pure element for any added atoms. That with no reservoir has each cell at the potentials that favour it least, of those that the two crystals allow. A relaxation has settled once its forces are under 0.12 eV/Å and the next step promises under 0.03 eV, or once they are under 0.35 eV/Å and two steps have gained under 0.03 eV.", "check_against_measurements": {"summary": "This method failed its comparison with measurements on such contacts. Against 8 published barriers of cleanly laid or reacted contacts on bare 6H-SiC, it was 0.39 eV off (root mean square), and 0.18 eV too high on average. Seven more, on oxygen-covered 3C-SiC, were 0.71 eV too low. Over all 15, the difference between two contacts was 0.51 eV off, which is worse than the 0.41 eV of predicting none, and had the right sign in only 12 of 23 pairs that differ by 0.2 eV or more. Most compounds, and interface energies, are unchecked. The calculated gaps are 0.11 to 0.14 eV under the measured ones in Hara's thesis (Kyoto University). So these values are this method's, and aren't known to be a real contact's.", "properties": {}}, "notes": ["with one cell, the barrier is that of the arrangement found, and another search could give a different one", "every interface is clean and at 0 K; the search lets the outer 3 to 4 Å of each crystal mix, which for a reactive metal can take up most or all of the contact, as that may be only 11 Å thick", "the search is short and can miss the lowest arrangement, and the barriers have no image lowering or band bending", "the k-mesh is shifted to leave out the zone's centre, so states at a band's very edge aren't sampled; a negative barrier means that the Fermi level lies in the band, and its size is rough", "VASP supplied the band edges' small steps from the k-mesh to the true extrema, and the spin–orbit shift"], "electron_barrier_eV": 0.63, "hole_barrier_eV": 1.59, "hse06_band_gap_eV": 2.22, "interface_energy_J_per_m2": 1.82, "interface_energy_with_no_reservoir_J_per_m2": 2.43, "values_are": "means over the cells", "cells_without_a_result": 0, "barrier_standard_error_eV": 0.27, "barrier_standard_error_is": "from the 0.27 eV by which such a contact's cells usually scatter", "chemical_potentials_against_the_elements_eV": {"Si": -0.36, "C": -0.36, "Sc": -1.77, "Pd": -0.59}, "cells": [{"contact_face": "(110)", "contact_strains_percent": [-5.1, -5.1], "area_angstrom2": 40.2, "formula": "C37Pd26Sc10Si39", "electron_barrier_eV": 0.63, "hole_barrier_eV": 1.59, "interface_energy_J_per_m2": 1.82, "k_mesh": [6, 4, 1], "largest_force_eV_per_angstrom": 0.079, "relaxation_settled": true, "thickest_mixed_layer_angstrom": 0.1, "contact_atoms": 36, "contact_atoms_over_3.6_angstrom_from_the_semiconductors": 22, "structure_from_the_learned_potential": {"lattice_angstrom": [[3.079, 4.354, 0.0], [-6.157, 4.354, 0.0], [-1.492, 0.322, 33.906]], "species": ["Sc", "Sc", "Pd", "Pd", "Pd", "Pd", "Pd", "Pd", "Pd", "Sc", "Pd", "Sc", "Si", "C", "Si", "C", "Si", "Si", "C", "Si", "C", "C", "Si", "C", "Si", "C", "Si", "Si", "C", "Si", "C", "Si", "C", "Si", "C", "Si", "C", "Si", "C", "Si", "C", "Si", "C", "Si", "C", "Si", "C", "Si", "C", "Si", "C", "Si", "C", "Si", "C", "Si", "C", "Si", "C", "Si", "C", "Si", "C", "Si", "C", "Si", "C", "Si", "C", "Si", "C", "Si", "C", "Si", "C", "C", "Si", "Si", "C", "C", "Si", "C", "C", "Si", "Si", "Si", "C", "Pd", "Si", "Sc", "Sc", "Pd", "Pd", "Pd", "Pd", "Pd", "Pd", "Pd", "Sc", "Sc", "Pd", "Pd", "Pd", "Pd", "Sc", "Sc", "Pd", "Pd", "Pd", "Pd", "Pd", "Pd"], "cartesian_positions_angstrom": [[-4.622, 4.047, -14.23], [-1.614, 1.924, -14.29], [-0.036, 4.148, -14.249], [-3.07, 6.22, -13.981], [0.609, 2.069, -12.694], [-2.166, 3.879, -12.655], [2.178, 4.188, -12.65], [-0.742, 6.079, -12.326], [-4.563, 4.195, -11.526], [-3.241, 6.509, -11.042], [-1.442, 1.847, -10.869], [0.076, 4.093, -10.486], [-2.697, 3.9, -10.15], [-1.631, 5.402, -10.077], [0.209, 0.47, -9.82], [-3.089, 7.622, -8.576], [-1.535, 6.468, -8.545], [-1.462, 2.227, -8.442], [-3.09, 3.2, -8.448], [1.436, 2.19, -8.406], [0.016, 3.318, -8.385], [-1.563, 5.446, -6.948], [3.073, 4.335, -6.948], [-1.522, 1.082, -6.934], [-3.079, 4.336, -6.941], [-4.611, 5.418, -6.909], [-0.002, 4.383, -6.925], [-1.544, 6.527, -5.399], [-3.079, 3.259, -5.393], [-4.624, 6.532, -5.38], [-3.082, 7.614, -5.399], [-1.528, 2.183, -5.388], [0.002, 3.279, -5.376], [-3.079, 4.354, -3.848], [-1.539, 5.442, -3.848], [-6.157, 4.354, -3.848], [-4.618, 5.442, -3.848], [0.0, 4.354, -3.848], [-1.539, 1.088, -3.848], [-1.539, 6.531, -2.309], [-3.079, 3.265, -2.309], [-4.618, 6.531, -2.309], [-3.079, 7.619, -2.309], [-1.539, 2.177, -2.309], [0.0, 3.265, -2.309], [-3.079, 4.354, -0.77], [-1.539, 5.442, -0.77], [-6.157, 4.354, -0.77], [-4.618, 5.442, -0.77], [0.0, 4.354, -0.77], [-1.539, 1.088, -0.77], [-1.539, 6.531, 0.77], [-3.079, 3.265, 0.77], [-4.618, 6.531, 0.77], [-3.079, 7.619, 0.77], [-1.539, 2.177, 0.77], [0.0, 3.265, 0.77], [-3.079, 4.354, 2.309], [-1.539, 5.442, 2.309], [-6.157, 4.354, 2.309], [-4.618, 5.442, 2.309], [0.0, 4.354, 2.309], [-1.539, 1.088, 2.309], [-1.539, 6.531, 3.848], [-3.079, 3.265, 3.848], [-4.618, 6.531, 3.848], [-3.079, 7.619, 3.848], [-1.539, 2.177, 3.848], [0.0, 3.265, 3.848], [-3.081, 4.356, 5.385], [-1.543, 5.448, 5.41], [-6.147, 4.353, 5.394], [-4.614, 5.448, 5.38], [-0.007, 4.358, 5.38], [-1.54, 1.081, 5.387], [-0.013, 3.244, 6.898], [-1.556, 2.176, 6.919], [1.545, 2.192, 6.922], [-3.083, 3.26, 6.921], [-3.063, 7.613, 6.955], [-1.536, 6.51, 6.997], [1.518, 5.401, 8.407], [-4.613, 5.496, 8.423], [-3.14, 4.391, 8.426], [-0.013, 4.315, 8.424], [0.039, 0.071, 8.44], [-1.536, 5.412, 8.558], [-3.884, 2.807, 10.117], [-1.793, 1.649, 10.198], [-4.656, 6.48, 10.435], [-1.548, 4.486, 10.803], [-3.075, 8.592, 10.814], [0.776, 4.478, 12.142], [-0.645, 2.249, 12.202], [-3.884, 4.452, 12.299], [-2.321, 6.568, 12.357], [-1.499, 4.387, 13.712], [1.546, 2.27, 13.795], [-3.048, 2.238, 13.687], [0.007, 0.059, 13.896], [-3.792, 4.39, 15.248], [-0.789, 2.261, 15.244], [-2.248, 6.556, 15.266], [0.743, 4.446, 15.258], [1.544, 2.244, 16.685], [-1.508, 4.401, 16.807], [0.009, 0.07, 16.711], [-3.049, 2.231, 16.788], [-2.352, 6.621, 18.218], [0.843, 4.368, 18.282], [-3.866, 4.455, 18.221], [-0.698, 2.215, 18.279]]}, "structure_relaxed_in_r2scan": {"lattice_angstrom": [[3.079, 4.354, 0.0], [-6.157, 4.354, 0.0], [-1.491, 0.317, 33.819]], "species": ["Sc", "Sc", "Pd", "Pd", "Pd", "Pd", "Pd", "Pd", "Pd", "Sc", "Pd", "Sc", "Si", "C", "Si", "C", "Si", "Si", "C", "Si", "C", "C", "Si", "C", "Si", "C", "Si", "Si", "C", "Si", "C", "Si", "C", "Si", "C", "Si", "C", "Si", "C", "Si", "C", "Si", "C", "Si", "C", "Si", "C", "Si", "C", "Si", "C", "Si", "C", "Si", "C", "Si", "C", "Si", "C", "Si", "C", "Si", "C", "Si", "C", "Si", "C", "Si", "C", "Si", "C", "Si", "C", "Si", "C", "C", "Si", "Si", "C", "C", "Si", "C", "C", "Si", "Si", "Si", "C", "Pd", "Si", "Sc", "Sc", "Pd", "Pd", "Pd", "Pd", "Pd", "Pd", "Pd", "Sc", "Sc", "Pd", "Pd", "Pd", "Pd", "Sc", "Sc", "Pd", "Pd", "Pd", "Pd", "Pd", "Pd"], "cartesian_positions_angstrom": [[-4.636, 4.054, -14.235], [-1.624, 1.935, -14.271], [-0.054, 4.183, -14.161], [-3.065, 6.22, -13.924], [0.607, 2.074, -12.657], [-2.199, 3.888, -12.635], [2.179, 4.191, -12.594], [-0.789, 6.089, -12.183], [-4.573, 4.217, -11.504], [-3.262, 6.488, -11.045], [-1.447, 1.845, -10.85], [0.072, 4.076, -10.512], [-2.677, 3.874, -10.148], [-1.627, 5.405, -10.062], [0.151, 0.442, -9.826], [-3.084, 7.621, -8.58], [-1.519, 6.475, -8.538], [-1.466, 2.219, -8.439], [-3.085, 3.211, -8.443], [1.446, 2.198, -8.4], [0.018, 3.314, -8.391], [-1.557, 5.448, -6.946], [3.072, 4.334, -6.939], [-1.518, 1.085, -6.924], [-3.074, 4.338, -6.938], [-4.609, 5.416, -6.912], [0.006, 4.386, -6.927], [-1.54, 6.526, -5.399], [-3.076, 3.258, -5.392], [-4.623, 6.53, -5.381], [-3.08, 7.61, -5.4], [-1.527, 2.184, -5.387], [0.004, 3.279, -5.381], [-3.079, 4.354, -3.848], [-1.539, 5.442, -3.848], [-6.157, 4.354, -3.848], [-4.618, 5.442, -3.848], [0.0, 4.354, -3.848], [-1.539, 1.088, -3.848], [-1.539, 6.531, -2.309], [-3.079, 3.265, -2.309], [-4.618, 6.531, -2.309], [-3.079, 7.619, -2.309], [-1.539, 2.177, -2.309], [0.0, 3.265, -2.309], [-3.079, 4.354, -0.77], [-1.539, 5.442, -0.77], [-6.157, 4.354, -0.77], [-4.618, 5.442, -0.77], [0.0, 4.354, -0.77], [-1.539, 1.088, -0.77], [-1.539, 6.531, 0.77], [-3.079, 3.265, 0.77], [-4.618, 6.531, 0.77], [-3.079, 7.619, 0.77], [-1.539, 2.177, 0.77], [0.0, 3.265, 0.77], [-3.079, 4.354, 2.309], [-1.539, 5.442, 2.309], [-6.157, 4.354, 2.309], [-4.618, 5.442, 2.309], [0.0, 4.354, 2.309], [-1.539, 1.088, 2.309], [-1.539, 6.531, 3.848], [-3.079, 3.265, 3.848], [-4.618, 6.531, 3.848], [-3.079, 7.619, 3.848], [-1.539, 2.177, 3.848], [0.0, 3.265, 3.848], [-3.08, 4.356, 5.386], [-1.541, 5.446, 5.406], [-6.143, 4.358, 5.396], [-4.609, 5.45, 5.381], [-0.006, 4.359, 5.379], [-1.539, 1.081, 5.388], [-0.008, 3.242, 6.89], [-1.553, 2.18, 6.916], [1.551, 2.2, 6.92], [-3.082, 3.263, 6.929], [-3.055, 7.619, 6.955], [-1.533, 6.507, 6.991], [1.526, 5.396, 8.414], [-4.615, 5.521, 8.434], [-3.144, 4.413, 8.435], [-0.008, 4.322, 8.408], [0.053, 0.076, 8.446], [-1.525, 5.409, 8.552], [-3.858, 2.809, 10.11], [-1.812, 1.608, 10.198], [-4.653, 6.515, 10.46], [-1.546, 4.493, 10.761], [-3.086, 8.611, 10.811], [0.743, 4.482, 12.134], [-0.703, 2.253, 12.181], [-3.866, 4.453, 12.241], [-2.3, 6.582, 12.316], [-1.52, 4.405, 13.684], [1.53, 2.276, 13.71], [-3.074, 2.256, 13.753], [0.006, 0.065, 13.873], [-3.813, 4.409, 15.214], [-0.79, 2.266, 15.195], [-2.285, 6.576, 15.236], [0.749, 4.44, 15.205], [1.524, 2.258, 16.656], [-1.506, 4.412, 16.765], [-0.01, 0.091, 16.681], [-3.049, 2.235, 16.737], [-2.356, 6.618, 18.167], [0.824, 4.386, 18.259], [-3.864, 4.45, 18.178], [-0.712, 2.238, 18.262]]}}], "notes_on_the_results": {"notes": ["the search could add or remove atoms at the chemical potentials given, as if from a reservoir, and the interface energy includes what that gained; had the two crystals been their only source, with pure elements left over, the same cells would give 2.43 J/m², or less if those elements reacted in turn"]}, "run_times": ["structure search with the learned potential PET-MAD (112 atoms): 719 s on 16 vCPUs (AMD EPYC).", "r²SCAN relaxation in our DFT code (112 atoms): 128 s on 16 vCPUs (AMD EPYC).", "r²SCAN single point in our DFT code (112 atoms): 197 s on 16 vCPUs (AMD EPYC)."]}